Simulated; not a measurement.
{"formula": "MgHgSi2As4", "space_group": "I-4", "property": "surface energy and band edges", "of": {"face": "(1 0 1)", "terminations": ["half a plane of Hg, with As at 0.83 Å beneath it as cut", "half a plane of Hg, with As at 0.66 Å beneath it as cut"]}, "method": {"name": "r²SCAN on a slab, with HSE06 for the band edges that are marked so", "program": "dft", "known_error": "In our tests on ten faces, ionisation energies were on average 0.4 eV off in HSE06 and 0.8 in r²SCAN, and up to 1.1 and 1.7 too low (MgO), and seven faces' affinities 0.3 and 0.4 eV off on average, and up to 0.9 and 1.2; the surface energy is untested."}, "notes": ["The band edges given are the crystal's own.", "Broken Si–As bonds may be left dangling, and a face that rebonds can have a far lower energy and other band edges.", "The surface stress is rough: in our test on one face of a metal, it went from 0.8 to 1.9 N/m with the mesh and the thickness.", "The cut leaves half of one plane on each side, and a face that ends in a whole plane can have very different values.", "The cut breaks 5.5 Hg–As (2.66 Å), 2.7 Mg–As (2.60 Å) and 2.7 Si–As (2.36 Å) bonds per nm², for the two new faces together.", "The slab's two sides differ, so its energy and stress are their means, and any pair of numbers is in the order of the terminations.", "The slab is bare and stoichiometric. A learned potential (PET-OMat) chose its cut and starting positions, from which r²SCAN relaxed it, with its middle held. A reconstruction may have been missed.", "The values leave out spin–orbit coupling."], "caution": "Some of these results are doubtful; see the notes after them.", "values": {"mean_surface_energy_J_per_m2": 0.79, "ionisation_energy_eV": [5.15, 5.23], "electron_affinity_eV": [4.02, 4.09], "ionisation_energy_hse06_eV": [5.23, 5.48], "electron_affinity_hse06_eV": [3.74, 3.99], "work_function_eV": [4.29, 4.37], "mean_tensile_surface_stress_averaged_over_directions_N_per_m": 0.3, "outer_atoms_move_out_from_slab_middle_A": [{"Hg": -0.77}, {"Hg": -0.86}]}, "structure": {"cell": {"a": 5.901, "c": 10.878}, "sites": [["Mg", "2a", 0, 0, 0], ["Hg", "2c", 0, 0.5, 0.25], ["Si", "2b", 0, 0, 0.5], ["Si", "2d", 0, 0.5, 0.75], ["As", "8g", 0.2115, 0.2543, 0.6225]], "relaxed_in": "r²SCAN", "starting_structure": "a calculated one from the Open Quantum Materials Database", "slab": {"atoms": 64, "thickness_A": 20.7, "surface_cell": {"a": 6.86, "b": 10.8, "gamma": 99.5}}}, "ground_state": {"method": "r²SCAN", "program": "dft", "energy_above_hull_meV_per_atom": 17, "magnetic_order": "none"}, "notes_on_the_results": {"notes": ["The slab has no gap, because its faces have states of their own or charge passes between them. Moments or a larger reconstruction could open a gap and lower the energy.", "HSE06 was run on a mesh that is coarse for a slab with no gap, so its band edges are less sure.", "Another cut of this face, which the learned potential puts about as low or lower, wasn't calculated to the end or failed a check.", "The remaining notes are on the crystal's structure and ground state.", "Without spin–orbit coupling, a narrow gap in r²SCAN of a compound of Sb, Te, Hg or Tl can be too wide as well as too narrow."]}, "run_times": {"this_property": ["The learned potential PET-OMat, first guess at the structure, which DFT may not use (8 atoms): 12 s on 4 vCPUs (AMD EPYC).", "The learned potential PET-OMat, screening and relaxations of candidate slabs, 3 runs (at most 128 atoms): from 80 s (1 face) to 7.4 min (14 faces) on 16 vCPUs, summing to 11 min.", "r²SCAN single point, 25 runs: from 16 s (40 atoms, 9 k-points, cell with vacuum) to 3.4 min (64 atoms, 48 k-points, cell with vacuum) on 16 vCPUs (AMD EPYC), summing to 27 min.", "r²SCAN single point, 7 runs: from 12 s (8 atoms, 60 k-points) to 36 s (24 atoms, 9 k-points, cell with vacuum) on 4 vCPUs, summing to 2.4 min.", "r²SCAN relaxation in a fixed cell (24 atoms, 9 k-points, cell with vacuum, 6 steps): 2.3 min on 4 vCPUs (Intel Xeon Platinum 8375C).", "r²SCAN relaxation in a fixed cell, 8 runs (cell with vacuum): from 43 s (48 atoms, 4 k-points, 10 steps) to 5.3 min (64 atoms, 24 k-points, 12 steps) on 16 vCPUs (AMD EPYC), summing to 16 min.", "r²SCAN single point with band energies, 3 runs (cell with vacuum): from 48 s (40 atoms, 9 k-points, bands at 20 k-points) to 3.3 min (64 atoms, 15 k-points, bands at 22 k-points) on 16 vCPUs (AMD EPYC), summing to 6.0 min.", "r²SCAN single point with band energies, 2 runs (8 atoms, bands at 1 k-point): 8 s (4×4×4 k-mesh) and 10 s (75 k-points) on 4 vCPUs (AMD EPYC).", "HSE06 single point with band energies (8 atoms, 75 k-points, bands at 3 k-points): 25 s on 16 vCPUs (AMD EPYC).", "HSE06 single point, 4 runs (cell with vacuum): from 30 s (24 atoms, 4 k-points) to 3.3 min (48 atoms, 6 k-points) on 16 vCPUs (AMD EPYC), summing to 8.1 min.", "Together these used 18 vCPU-hours.", "These runs were for 6 cuts of its faces together."]}}